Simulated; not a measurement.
{"formula": "MoI3", "space_group": "P6_3/mcm", "property": "band gap and magnetic moments under pressure", "method": {"name": "r²SCAN+U+rVV10 (U = 2.7 eV on Mo), from cells of slightly less and more volume with the shape and atoms relaxed, at 0 K", "program": "dft", "known_error": "In our tests of r²SCAN on nine mostly stiff crystals without moments, the gap's dE/d ln V was on average 1.0 eV from the measured one and its dE/dP 7 meV per GPa, though a soft crystal's error per GPa can be many times that, and those tests say nothing of a magnet's slopes."}, "notes": ["Its molecules, chains or layers are only weakly bound to one another, so the modulus, and any slope per GPa, is rough.", "The slopes leave out spin–orbit coupling, which can change them.", "The remaining notes are on the crystal's structure and ground state.", "r²SCAN+U+rVV10 can choose the wrong magnetic order, or give one to a crystal that really has none."], "caution": "Some of these results are doubtful; see the notes after them.", "values": {"gap_slope_with_pressure_meV_per_GPa": -122, "gap_slope_with_log_volume_eV": 1.48, "least_direct_gap_slope_with_log_volume_eV": 0.97, "log_moment_slope_with_log_volume": 0.13, "hydrostatic_bulk_modulus_GPa": 12.2}, "structure": {"cell": {"a": 7.135, "c": 6.811}, "sites": [["Mo", "2b", 0, 0, 0], ["I", "6g", 0.3168, 0, 0.25]], "relaxed_in": "r²SCAN+U+rVV10 (U = 2.7 eV on Mo)", "starting_structure": "a calculated one from the Open Quantum Materials Database"}, "ground_state": {"method": "r²SCAN+U+rVV10", "program": "dft", "energy_above_hull_meV_per_atom": 26, "band_gap_eV": 2.1, "band_gap_with_spin_orbit_eV": 1.9, "magnetic_order": "antiferromagnetic"}, "notes_on_the_results": {"notes": ["With 2% less and more volume (steps of 0.02 in ln V), and the shape and atoms relaxed, in the same magnetic order, the pressure changes by +0.26 and −0.23 GPa, which is a bulk modulus of 12.2 GPa. Each 1% of volume changes a by 0.41% and c by 0.19%.", "The r²SCAN+U+rVV10 gap changes by −30 meV when squeezed and by +29 meV when stretched, so dE/d ln V is 1.48 eV and dE/dP is −121.8 meV per GPa.", "The least direct gap changes by −20 meV when squeezed and by +19 meV when stretched, so its dE/d ln V is 0.97 eV and its dE/dP is −79.8 meV per GPa.", "The integral of the spin density's size, which is 0.84 μB per atom, changes by −0.26% when squeezed and by +0.25% when stretched, so d ln m/d ln V is 0.13.", "A slope of under 1 eV in the volume is within the method's error, so even its sign is unsure.", "The remaining notes are on the crystal's structure and ground state.", "The crystal's relaxation began in space group Pmmn with 16 atoms in the primitive cell, and ended within 0.03 Å of the higher symmetry of space group P6_3/mcm.", "The crystal lies 26 meV per atom above another structure of this formula, one built by analogy with a form of CrI₃, in space group P3_112.", "A U works against bonds between atoms of Mo or W, and favours moments in their place. In this crystal, atoms of Mo or W have moments, and their polyhedra share edges or faces. Not all such neighbours really bond. But if these do, their moments, their couplings and the gap may be false, and a form with shorter bonds may be more stable.", "The gap in r²SCAN+U+rVV10 may be too narrow, but a U on Mo or W can also open a gap in a crystal that is really a metal."]}, "run_times": {"this_property": ["r²SCAN+U+rVV10 relaxation in a fixed cell, 6 runs (16 atoms, 64 k-points, spin-polarised): from 53 s (1 step) to 1.8 min (3 steps) on 16 vCPUs (Intel Xeon), summing to 7.6 min.", "r²SCAN+U+rVV10 single point, 2 runs (8 atoms, 128 k-points, spin-polarised): 10 to 17 s each on 16 vCPUs (Intel Xeon).", "r²SCAN+U+rVV10 single point with band energies, 3 runs (8 atoms, 128 k-points, bands at 53 k-points, spin-polarised): 20 to 25 s each on 16 vCPUs (Intel Xeon), summing to 66 s.", "Together these used 2.4 vCPU-hours."]}}